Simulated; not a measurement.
{"formula": "Na2S2O6·2H2O", "space_group": "Pnma", "property": "electric field gradients and quadrupole couplings", "method": {"name": "r²SCAN", "program": "dft", "known_error": "In our tests on 74 crystals, 83 quadrupole couplings of various elements lay typically 10% from the measured ones, and within 25% four times in five, though small ones can be far off."}, "notes": ["The gradients are for atoms at rest. Vzz is the tensor's principal value of largest size. A coupling is the size of eQVzz/h, for the isotope's tabulated quadrupole moment Q (Stone, IAEA, INDC(NDS)-0833, 2021). A site's number counts its element's sites in the structure's order.", "Our tests had no ²H. Where water or a CH₃, NH₃ or NH₄ group turns, a measured coupling is an average, and can be far smaller.", "The remaining notes are on the crystal's structure and ground state.", "The gap in r²SCAN is typically 20 to 30% too narrow, by our tests."], "caution": "Some of these results are doubtful; see the notes after them.", "values": {"sites": {"Na": {"Vzz_1e21_V_per_m2": 1.07, "asymmetry": 0.39, "Vzz_axis": "at 87° to its shortest bond (to O)", "isotope": "23Na", "quadrupole_coupling_size_MHz": 2.68, "highest_NQR_line_MHz": 1.37}, "H1": {"Vzz_1e21_V_per_m2": 3.95, "asymmetry": 0.11, "isotope": "2H", "quadrupole_coupling_size_MHz": 0.273, "highest_NQR_line_MHz": 0.212}, "H2": {"Vzz_1e21_V_per_m2": 3.72, "asymmetry": 0.12, "isotope": "2H", "quadrupole_coupling_size_MHz": 0.257, "highest_NQR_line_MHz": 0.2}, "S1": {"Vzz_1e21_V_per_m2": -0.8, "asymmetry": 0.8, "isotope": "33S", "quadrupole_coupling_size_MHz": 1.35, "highest_NQR_line_MHz": 0.741}, "S2": {"Vzz_1e21_V_per_m2": -0.37, "asymmetry": 0.04, "isotope": "33S", "quadrupole_coupling_size_MHz": 0.613, "highest_NQR_line_MHz": 0.307}, "O1": {"Vzz_1e21_V_per_m2": 12.5, "asymmetry": 0.27, "isotope": "17O", "quadrupole_coupling_size_MHz": 7.72, "highest_NQR_line_MHz": 2.28}, "O2": {"Vzz_1e21_V_per_m2": 12.4, "asymmetry": 0.23, "isotope": "17O", "quadrupole_coupling_size_MHz": 7.7, "highest_NQR_line_MHz": 2.29}, "O3": {"Vzz_1e21_V_per_m2": 12.3, "asymmetry": 0.31, "isotope": "17O", "quadrupole_coupling_size_MHz": 7.63, "highest_NQR_line_MHz": 2.25}, "O4": {"Vzz_1e21_V_per_m2": 12.3, "asymmetry": 0.24, "isotope": "17O", "quadrupole_coupling_size_MHz": 7.62, "highest_NQR_line_MHz": 2.26}, "O5": {"Vzz_1e21_V_per_m2": -14.2, "asymmetry": 0.81, "isotope": "17O", "quadrupole_coupling_size_MHz": 8.76, "highest_NQR_line_MHz": 2.39}}}, "structure": {"cell": {"a": 6.433, "b": 10.688, "c": 10.516}, "sites": [["Na", "8d", 0.0664, 0.0608, 0.1528], ["H", "8d", 0.184, 0.5671, 0.3914], ["H", "8d", 0.2139, 0.1232, 0.7713], ["S", "4c", 0.2499, 0.25, 0.5437], ["S", "4c", 0.4935, 0.25, 0.0907], ["O", "4c", 0.0867, 0.25, 0.2825], ["O", "4c", 0.1421, 0.25, 0.6666], ["O", "8d", 0.1188, 0.635, 0.561], ["O", "8d", 0.1343, 0.6353, 0.0194], ["O", "8d", 0.2516, 0.0443, 0.8113]], "relaxed_in": "r²SCAN", "starting_structure": "a calculated one from the Materials Project"}, "ground_state": {"method": "r²SCAN", "program": "dft", "energy_above_hull_meV_per_atom": 29, "magnetic_order": "none"}, "notes_on_the_results": {"notes": ["Where the asymmetry is near 1, Vzz's sign and axis say little.", "The remaining notes are on the crystal's structure and ground state.", "Learned potentials relaxed some other structures of this formula and put them higher, and DFT didn't calculate them, so one may still be lower."]}, "run_times": {"this_property": ["r²SCAN single point with electric field gradients (64 atoms, 54 k-points): 15 s on 16 vCPUs (AMD EPYC)."]}}